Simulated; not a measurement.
{"formula": "CaMg(AsO4)F", "space_group": "C2/c", "property": "point defect", "of": {"defect": "N on O's site", "site": ["O", "8f", 0.1133, 0.2151, 0.6203]}, "method": {"name": "r²SCAN supercell at one k-point, searched from several starting structures in PBEsol, corrected for its size, and set against HSE06's band edges", "program": "VASP 6.6.1, with our DFT code for the band edges and the permittivity, and pydefect 0.10.1 for the correction", "known_error": "Twenty-four acceptors' levels were 0.26 eV from measured ones on average, and mostly too deep; formation energies were 0.5 eV off for Schottky and Frenkel pairs, nearly all in halides, and a like calculation of neutral oxygen vacancies was 0.8 eV off."}, "notes": ["Charges from +1 to −1 were calculated, in a supercell of 80 atoms whose images lie 10.0 Å apart. There, at one mean-value k-point, away from Γ, VASP relaxed nine defect structures with PBEsol, and then, with r²SCAN, the best at each charge that the defect held. A relaxation stops, often at its first step in the second functional, once it is predicted to gain under 4 meV more in the first or 8 meV in the second, and that gain is counted. One that runs out of steps may have up to 50 meV left. The size correction (after Kumagai and Oba) uses a static permittivity of 7.9 to 15.1 by axis. Of two sites it is on the one that is lowest at a charge of −1, by 0.02 eV in PBEsol. Its other charges were started only there, and on another site its levels may differ.", "F₂, N₂ and O₂ are taken as no richer than at 1000 K and 1 bar, and all else is at 0 K.", "Each charge's spin was chosen in PBEsol, at a k-point that splits degenerate levels, so a higher one may be the true one. Only the nearest neighbours are listed, so longer bonds may be left out. HSE06 often makes so wide a gap too narrow, by a few tenths of an eV or, in the widest, by over 2 eV, so levels may lie further from one edge or both than is given, and one just inside the true gap may be missed. The edges' error also passes into the formation energies of charged states, and of those with a shallow or localised carrier.", "The remaining notes are on the crystal's structure and ground state.", "The gap in r²SCAN is typically 20 to 30% too narrow, by our tests."], "caution": "Some of these results are doubtful; see the notes after them.", "structure": {"cell": {"a": 6.698, "b": 8.944, "c": 7.066, "beta": 113.42}, "sites": [["Ca", "4e", 0, 0.3322, 0.25], ["Mg", "4a", 0, 0, 0], ["As", "4e", 0, 0.6787, 0.25], ["O", "8f", 0.1133, 0.2151, 0.6203], ["O", "8f", 0.179, 0.438, 0.9231], ["F", "4e", 0, 0.0818, 0.25]], "relaxed_in": "r²SCAN", "starting_structure": "a measured one from the Crystallography Open Database"}, "values": {"host_band_gap_eV": 6.32, "stable_charges": [1, 0, -1], "transition_levels": [{"charges": "+1/0", "above_valence_band_eV": 1.65, "below_conduction_band_eV": 4.66}, {"charges": "0/-1", "above_valence_band_eV": 2.91, "below_conduction_band_eV": 3.41}], "formation_energy_with_fermi_level_at_valence_band_top_eV": {"+1": 1.94, "0": 3.59, "-1": 6.5}, "formation_energy_with_fermi_level_in_mid_gap_eV": 3.34, "growth_for_these_energies": {"favours_the_defect": "most", "chemical_potentials_from_elements_at_0_K_eV": {"N": -1.03, "O": -2.44}, "in_equilibrium_with": ["elemental As", "N₂ gas at 1000 K and 1 bar", "solid CaF₂ from the Materials Project", "solid Ca₅(AsO₄)₃F from the Materials Project", "solid MgO from the Materials Project"]}, "unpaired_electrons": {"+1": 2, "0": 1, "-1": 0}, "capture_of_a_carrier": {"charge_before": 0, "captures": "electron", "zero_phonon_line_eV": 3.41, "relaxation_energy_eV": 1.73, "mean_phonon_energy_meV": 55, "huang_rhys_factor": 31.4, "classical_barrier_to_nonradiative_capture_eV": 0.41, "emission_peak_if_radiative_eV": 1.68, "emission_width_at_300_K_eV": 0.82}}, "ground_state": {"method": "r²SCAN", "program": "our DFT code", "energy_above_hull_meV_per_atom": 0, "magnetic_order": "none"}, "notes_on_the_results": {"notes": ["Aligned by the mean electrostatic potential, HSE06's valence-band top lies 0.83 eV below r²SCAN's, and its conduction-band bottom 0.39 eV above r²SCAN's, whose gap is 5.10 eV with the supercell's settings. Unless it is said below, a deep level stays put while those edges move, so its depth changes by that edge's shift.", "At a charge of −1, it has 1 As at 1.69 Å, 1 Mg at 2.07 Å and 2 Ca at 2.32 to 2.40 Å, where O had 1 As at 1.69 Å, 1 Mg at 2.12 Å and 1 Ca at 2.42 Å. At a charge of 0, with one unpaired electron and 82% of the atoms' spin on one N, it has 1 As at 1.77 Å, 1 Mg at 2.13 Å and 1 Ca at 2.41 Å, where O had 1 As at 1.69 Å, 1 Mg at 2.12 Å and 1 Ca at 2.42 Å. At a charge of +1, with two unpaired electrons and 79% of the atoms' spin on one N, it has 1 As at 1.84 Å, 1 Mg at 2.27 Å and 1 Ca at 2.63 Å, where O had 1 As at 1.69 Å, 1 Mg at 2.12 Å and 1 Ca at 2.42 Å.", "At a charge of 0 the defect can capture an electron from the conduction-band bottom, which frees 3.41 eV. The atoms then move, by 3.9 amu^½ Å in mass-weighted distance, and give 1.73 eV to phonons, so the emission peaks at 1.68 eV. Of that relaxation, 0.52 eV is the correction for the cell's size, mostly for the ions' polarisation beyond it. The motion and its forces are only those within the cell. By the forces that set off that motion, the phonons' mean energy is 55 meV, and so the Huang–Rhys factor is 31. That makes the band 0.73 eV wide at half its height in the cold, and 0.82 eV at 300 K. The two states' parabolas cross 0.41 eV up, which is the classical barrier to capture without light. Any error in HSE06's gap passes into these energies. Stiff modes rule the phonons' mean energy, so the Huang–Rhys factor is a lower bound. The electron is taken from its band's edge, though by this method it first traps itself in this crystal, by 0.97 eV, which would lower the zero-phonon line by as much. In our tests in GaN, this method's emission peaks were 0.15 to 0.9 eV too low."]}, "run_times": {"this_property": ["Our DFT code, r²SCAN single point (16 atoms, 48 k-points): 9 s on 4 vCPUs (AMD EPYC).", "Our DFT code, HSE06 single point (16 atoms, 30 k-points): 32 s on 16 vCPUs (AMD EPYC).", "Our DFT code, r²SCAN single point with band energies (16 atoms, 120 k-points, bands at 4 k-points): 16 s on 4 vCPUs (AMD EPYC).", "Our DFT code, r²SCAN DFPT Γ-point phonons, permittivity and Born charges with their ground state (16 atoms, 48 k-points, further k-points of its own for the field's response): 23 s on 16 vCPUs (AMD EPYC).", "pydefect, finite-size charge corrections, 11 runs: 2 to 3 s each on 4 vCPUs, summing to 25 s.", "Its runs, timed or not, include those on the perfect crystal, and any on an element, but not those behind its hull of competing phases."]}}